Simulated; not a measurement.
{"formula": "TiIrSe4", "space_group": "C2/m", "property": "plasma frequency and Fermi velocity", "method": {"name": "r²SCAN+rVV10", "program": "The DFT code and BoltzTraP2 26.3.1", "known_error": "In our tests on 28 metals, its plasma frequencies missed the measured ones by 13% in the median and were mostly too high, most of all in the magnets Fe and FeSn, at 1.7 and 2.6 times the measured."}, "notes": ["BoltzTraP2 interpolated the bands from 463 irreducible k-points. The sums over the Fermi surface are at 300 K, without spin–orbit coupling. The plasma frequency is Drude's, unscreened. All electrons are taken to have one mean free path λ, which isn't calculated. Correlations that make electrons heavier are left out."], "structure": {"cell": {"a": 13.328, "b": 3.6, "c": 5.78, "beta": 113.37}, "sites": [["Ti", "2a", 0, 0, 0], ["Ir", "2d", 0, 0.5, 0.5], ["Se", "4i", 0.1236, 0, 0.4638], ["Se", "4i", 0.373, 0, 0.0415]], "relaxed_in": "r²SCAN+rVV10", "starting_structure": "a calculated one from the Alexandria database"}, "values": {"plasma_frequency_eV": 2.18, "rms_fermi_velocity_1e5_m_per_s": 2.86, "resistivity_times_mean_free_path_1e-16_ohm_m2": 31.8, "lowest_plasma_frequency_eV": 1.42, "highest_plasma_frequency_eV": 2.89, "resistivity_times_mean_free_path_along_best_axis_1e-16_ohm_m2": 18.2, "resistivity_times_mean_free_path_along_worst_axis_1e-16_ohm_m2": 72.1}, "ground_state": {"method": "r²SCAN+rVV10", "program": "dft", "energy_above_hull_meV_per_atom": 85, "magnetic_order": "none"}, "notes_on_the_results": {"notes": ["The plasma frequency is 2.89 eV along b, 1.98 at 16° from the normal to the ab plane and 1.42 at 16° from a, with a root mean square of 2.18. On their own k-mesh, these sums have 0.47 states per eV and atom at the Fermi level.", "The resistivity times λ is 18.2 × 10⁻¹⁶ Ω m² along b, 39.0 at 17° from the normal to the ab plane and 72.1 at 17° from a, with a harmonic mean of 31.8."]}, "run_times": {"this_property": ["r²SCAN+rVV10 single point with band energies, 3 runs (6 atoms, 384 k-points): from 10 s (bands at 180 k-points) to 15 s (bands at 463 k-points) on 16 vCPUs (AMD EPYC), summing to 36 s.", "BoltzTraP2, band interpolation and Boltzmann transport, 2 runs (6 atoms, 3 bands): 3 s (180 irreducible k-points) and 5 s (463 irreducible k-points) on 4 vCPUs (AMD EPYC).", "Together these used 10 vCPU-minutes."]}}